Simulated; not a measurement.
{"formula": "Y2Zn3Al", "space_group": "Imm2", "property": "plasma frequency and Fermi velocity", "method": {"name": "r²SCAN", "program": "The DFT code and BoltzTraP2 26.3.1", "known_error": "In our tests on 28 metals, its plasma frequencies missed the measured ones by 13% in the median and were mostly too high, most of all in the magnets Fe and FeSn, at 1.7 and 2.6 times the measured."}, "notes": ["BoltzTraP2 interpolated the bands from 711 irreducible k-points. The sums over the Fermi surface are at 300 K, without spin–orbit coupling. The plasma frequency is Drude's, unscreened. All electrons are taken to have one mean free path λ, which isn't calculated. Correlations that make electrons heavier are left out.", "The remaining notes are on the crystal's structure and ground state.", "The crystal lies 77 meV per atom above another structure of this formula, one built by analogy with a form of Ca₂Zn₃Ga, in space group Cm."], "structure": {"cell": {"a": 3.86, "b": 4.281, "c": 15.223}, "sites": [["Y", "2a", 0, 0, 0], ["Y", "2b", 0, 0.5, 0.2558], ["Zn", "2a", 0, 0, 0.4255], ["Zn", "2a", 0, 0, 0.5866], ["Zn", "2b", 0, 0.5, 0.8322], ["Al", "2b", 0, 0.5, 0.6679]], "relaxed_in": "r²SCAN", "starting_structure": "a calculated one from the Alexandria database"}, "values": {"plasma_frequency_eV": 4.73, "rms_fermi_velocity_1e5_m_per_s": 4.97, "resistivity_times_mean_free_path_1e-16_ohm_m2": 11.6, "lowest_plasma_frequency_eV": 4.15, "highest_plasma_frequency_eV": 5.47, "resistivity_times_mean_free_path_along_best_axis_1e-16_ohm_m2": 8.58, "resistivity_times_mean_free_path_along_worst_axis_1e-16_ohm_m2": 15.2}, "ground_state": {"method": "r²SCAN", "program": "dft", "energy_above_hull_meV_per_atom": 77, "magnetic_order": "none"}, "notes_on_the_results": {"notes": ["The plasma frequency is 5.47 eV along a, 4.48 along c and 4.15 along b, with a root mean square of 4.73. On their own k-mesh, these sums have 0.73 states per eV and atom at the Fermi level.", "The resistivity times λ is 8.58 × 10⁻¹⁶ Ω m² along a, 13.1 along b and 15.2 along c, with a harmonic mean of 11.6."]}, "run_times": {"this_property": ["r²SCAN single point with band energies (6 atoms, 384 k-points, bands at 110 k-points): 23 s on 4 vCPUs (Intel Xeon).", "r²SCAN single point with band energies, 4 runs (6 atoms, 384 k-points): from 7 s (bands at 320 k-points) to 21 s (bands at 711 k-points) on 16 vCPUs, summing to 60 s.", "BoltzTraP2, band interpolation and Boltzmann transport, 3 runs (6 atoms, 7 bands): from 6 s (110 irreducible k-points) to 9 s (711 irreducible k-points) on 4 vCPUs (AMD EPYC), summing to 22 s.", "Together these used 19 vCPU-minutes."]}}